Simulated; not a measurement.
{"formula": "Ta2IrPd", "space_group": "P4/mmm", "property": "electric field gradients and quadrupole couplings", "method": {"name": "r²SCAN", "program": "our DFT code", "known_error": "These runs use's own PAW data, which differ from the ground state's."}, "notes": ["The gradients are for atoms at rest. Vzz is the tensor's principal value of largest size. A coupling is the size of eQVzz/h, for the isotope's tabulated quadrupole moment Q (Stone, IAEA, INDC(NDS)-0833, 2021).", "Spin–orbit coupling is left out, which can move the gradients at and beside Ta and Ir. In our tests it moved some heavy elements' by next to nothing, and Bi's in Bi₂Se₃ by over half."], "caution": "Some of these results are doubtful; see the notes after them.", "structure": {"cell": {"a": 2.829, "c": 7.983}, "sites": [["Ta", "2g", 0, 0, 0.2417], ["Ir", "1c", 0.5, 0.5, 0], ["Pd", "1d", 0.5, 0.5, 0.5]], "relaxed_in": "r²SCAN", "starting_structure": "a calculated one from the Alexandria database"}, "values": {"sites": {"Ta": {"Vzz_1e21_V_per_m2": 0.97, "asymmetry": 0.0, "isotope": "181Ta", "quadrupole_coupling_size_MHz": 74.6, "highest_NQR_line_MHz": 16.0}, "Ir": {"Vzz_1e21_V_per_m2": -0.78, "asymmetry": 0.0, "Vzz_axis": "along c", "isotope": "191Ir", "quadrupole_coupling_size_MHz": 15.4, "highest_NQR_line_MHz": 7.68}, "Pd": {"Vzz_1e21_V_per_m2": -4.06, "asymmetry": 0.0, "isotope": "105Pd", "quadrupole_coupling_size_MHz": 64.7, "highest_NQR_line_MHz": 19.4}}}, "ground_state": {"method": "r²SCAN", "program": "our DFT code", "energy_above_hull_meV_per_atom": 79, "magnetic_order": "none"}, "notes_on_the_results": {"notes": ["At Ir, a coarser mesh of k-points changes the gradient by 14%.", "By Löwdin's projections in our DFT code, Ir's d orbitals hold 7.86 electrons, and dxy + dx²−y² − (dxz + dyz)/2 − dz² is +0.07, with z along the axis of Vzz. These counts move charge from anions to cations, so they compare only between sites with like neighbours, and to about 0.03 electron. A positive imbalance makes Vzz more positive, but uneven p orbitals, which aren't counted, often outweigh it.", "The gradient at Pd is what is left of large parts that cancel. In our repeats of gradients over 0.3 × 10²¹ V/m² that passed our other checks, our DFT code's and VASP's sizes differed by over a quarter at 3 of 36 sites of Pd.", "The gradient at Ir is less sure than the known error says.", "At Ta and Pd, a coarser mesh of k-points may change the gradient by up to a quarter, or by 0.04 × 10²¹ V/m² where it is small."]}, "run_times": {"this_property": ["Our DFT code, r²SCAN single point with electric field gradients (4 atoms, 15,680 k-points): 1.8 min on 4 vCPUs (Intel Xeon).", "Our DFT code, r²SCAN single point with electric field gradients on a coarser k-mesh as a check (4 atoms, 6,174 k-points): 1.9 min on 4 vCPUs (Intel Xeon).", "Our DFT code, r²SCAN single point (4 atoms, 3,380 k-points): 24 s on 4 vCPUs (AMD EPYC).", "Together these used 16 vCPU-minutes."]}}